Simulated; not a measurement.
{"formula": "Mo3Te2Se4", "space_group": "P-6m2", "property": "phonon spectrum", "method": {"name": "harmonic phonons by finite displacements in r²SCAN+rVV10", "program": "Our DFT code for the forces and phonopy 4.13 for the interpolation, with our own scripts for the force constants and sums", "known_error": "In our tests of r²SCAN, 11 of 136 crystals with a measured structure had an imaginary mode, and in 7 crystals whose lowest mode was at 20i to 73i cm⁻¹, VASP's lay within 9 cm⁻¹ of it."}, "notes": ["The force constants are from frozen waves at 4 distinct wavevectors, on a superlattice that is at least 6 Å across.", "The LO–TO splitting is from Born charges and ε∞ found by perturbation theory in our DFT code with r²SCAN.", "The zone's boundary is listed only where a wave doubles the cell.", "The dispersion's lines are in the reciprocal axes of the conventional cell, and run from Γ up to the wave that doubles the primitive cell. A point with * is interpolated, which is least sure for the lowest branches, and can make a real mode imaginary. At ζ = 0 the longitudinal modes have their shift for that direction. On a superlattice under 10 Å across, a low mode with * can be off by half or more, as one was in our test of HfVGe.", "A negative frequency is an imaginary one.", "The values leave out spin–orbit coupling.", "The remaining notes are on the crystal's structure and ground state.", "Without spin–orbit coupling, a narrow gap in r²SCAN+rVV10 of a compound of Sb, Te, Hg or Tl can be too wide as well as too narrow."], "caution": "Some of these results are doubtful; see the notes after them.", "values": {"has_imaginary_modes": true, "most_imaginary_frequency_cm-1": -9, "most_imaginary_at": "A", "highest_frequency_cm-1": 347, "optical_frequencies_at_gamma_cm-1": [6, 6, 21, 21, 33, 34, 120, 120, 164, 164, 165, 165, 177, 242, 242, 242, 244, 279, 279, 279, 279, 296, 346, 347], "frequencies_at_zone_boundary_cm-1": {"A": [-9, -9, 13, 13, 17, 20, 20, 21, 39, 120, 120, 164, 164, 165, 165, 177, 242, 242, 243, 244, 279, 279, 279, 279, 297, 347, 347], "M": [88, 99, 104, 105, 122, 127, 128, 139, 160, 163, 164, 177, 178, 181, 195, 198, 212, 212, 244, 253, 270, 271, 272, 282, 283, 284, 284], "L": [88, 99, 104, 105, 122, 126, 129, 139, 161, 161, 164, 177, 178, 181, 195, 198, 212, 212, 244, 253, 270, 271, 272, 282, 283, 284, 284]}, "dispersion_cm-1": {"(ζ, 0, 0)": {"ζ = 0": [0, 0, 0, 6, 6, 21, 21, 33, 34, 120, 120, 164, 164, 165, 165, 177, 242, 243, 244, 246, 279, 279, 279, 281, 296, 346, 347], "ζ = 1/4*": [62, 72, 73, 74, 78, 79, 95, 115, 116, 130, 153, 165, 171, 171, 186, 188, 221, 222, 243, 258, 275, 275, 283, 287, 287, 317, 317], "ζ = 1/2": [88, 99, 104, 105, 122, 127, 128, 139, 160, 163, 164, 177, 178, 181, 195, 198, 212, 212, 244, 253, 270, 271, 272, 282, 283, 284, 284]}, "(ζ, ζ, 0)": {"ζ = 0": [0, 0, 0, 6, 6, 21, 21, 33, 34, 120, 120, 164, 164, 165, 165, 177, 242, 243, 244, 246, 279, 279, 279, 281, 296, 346, 347], "ζ = 1/3*": [90, 125, 129, 131, 134, 152, 153, 155, 155, 156, 161, 166, 187, 190, 191, 191, 194, 195, 242, 255, 265, 265, 269, 277, 277, 284, 285], "ζ = 1/2": [88, 99, 104, 105, 122, 127, 128, 139, 160, 163, 164, 177, 178, 181, 195, 198, 212, 212, 244, 253, 270, 271, 272, 282, 283, 284, 284]}, "(0, 0, ζ)": {"ζ = 0": [0, 0, 0, 6, 6, 21, 21, 33, 34, 120, 120, 164, 164, 165, 165, 177, 242, 242, 243, 244, 279, 279, 279, 279, 297, 347, 347], "ζ = 1/4*": [-8, -8, 10, 11, 11, 20, 20, 27, 37, 120, 120, 164, 164, 165, 165, 177, 242, 242, 243, 244, 279, 279, 279, 279, 297, 347, 347], "ζ = 1/2": [-9, -9, 13, 13, 17, 20, 20, 21, 39, 120, 120, 164, 164, 165, 165, 177, 242, 242, 243, 244, 279, 279, 279, 279, 297, 347, 347]}}, "density_of_states": {"bin_width_cm-1": 20, "percent_of_modes": [0, 1, 2, 4, 7, 8, 8, 8, 12, 9, 5, 2, 8, 11, 12, 2, 1, 0], "percent_imaginary": "<0.1"}, "mean_frequency_cm-1": null, "zero_point_energy_meV_per_atom": null, "vibrational_entropy_J_per_K_mol_atoms": null, "isochoric_heat_capacity_J_per_K_mol_atoms": null}, "structure": {"cell": {"a": 3.379, "c": 20.831}, "sites": [["Mo", "1a", 0, 0, 0], ["Mo", "2h", "1/3", "2/3", 0.3294], ["Te", "2h", "1/3", "2/3", 0.0892], ["Se", "2g", 0, 0, 0.251], ["Se", "2g", 0, 0, 0.4078]], "relaxed_in": "r²SCAN+rVV10", "starting_structure": "a calculated one from the Alexandria database"}, "ground_state": {"method": "r²SCAN+rVV10", "program": "our DFT code", "energy_above_hull_meV_per_atom": 37, "magnetic_order": "none"}, "notes_on_the_results": {"notes": ["There are imaginary modes at 1 of the 4 wavevectors that were calculated. The lowest calculated mode is 9i cm⁻¹ at A. It has 45% of its kinetic energy on Se, 35% on Mo and 20% on Te, and moves the atoms mostly perpendicular to c. So the crystal would probably distort at 0 K, unless zero-point motion prevents it. Heat can make such a structure stable, which harmonic phonons can't show.", "The optical frequencies at Γ are without the shift of the longitudinal modes, which takes none above the highest.", "The sums over the modes don't count as values, since they need every mode to be real. With every imaginary mode taken as a real one of the same size, the sums over the zone give a mean frequency of 187 cm⁻¹, a zero-point energy of 34.8 meV per atom, and at 298 K an entropy of 31.1 and a heat capacity of 23.1 J/(K·mol of atoms). The lowest gap in the spectrum runs from 258 to 265 cm⁻¹."]}, "run_times": {"this_property": ["Our DFT code, r²SCAN+rVV10 single point (9 atoms, 288 k-points): 27 s on 4 vCPUs (AMD EPYC).", "Our DFT code, r²SCAN+rVV10 single point, 33 runs: from 20 s (9 atoms, 288 k-points) to 49 s (18 atoms, 144 k-points) on 16 vCPUs (AMD EPYC), summing to 18 min.", "Our DFT code, r²SCAN DFPT permittivity and Born charges with their ground state (9 atoms, 242 k-points, further k-points of its own for the field's response): 34 s on 16 vCPUs (AMD EPYC).", "phonopy, phonon spectrum and thermal properties from given force constants (9 atoms): 2 s on 4 vCPUs (AMD EPYC).", "phonopy, phonon density of states from given force constants (9 atoms): 2 s on 4 vCPUs (AMD EPYC).", "phonopy, phonon dispersion from given force constants (9 atoms): 1 s on 4 vCPUs (AMD EPYC).", "Together these used 5.1 vCPU-hours."]}}